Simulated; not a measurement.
{"formula": "CaYbZn4", "space_group": "Imm2", "property": "Bader charges", "method": {"name": "r²SCAN, with Bader's analysis of the density", "program": "our DFT code", "known_error": "In our tests on over 100 crystals, our DFT code's and VASP's mean charges of an element differed by 0.01 e in the median, and by about 0.3 e at most, in perchlorates, where our DFT code's match a calculation with all the electrons."}, "notes": ["A Bader charge is not an oxidation state: in a salt it's usually smaller, and in an alloy it also counts how the atoms share the space.", "Our own script averages the atoms' charges, and gives any maximum of the density on a bond between two like atoms of a non-metal or metalloid to those atoms.", "Electrons between the atoms, as in an electride, count as an atom's unless the density has a maximum there.", "The values leave out spin–orbit coupling.", "The remaining notes are on the crystal's structure and ground state.", "r²SCAN binds trivalent Yb too weakly, by about 0.6 eV for each Yb atom beyond its usual error, and divalent YbCl₂ by 0.4, in our tests against measurement. It also puts Yb's filled 4f levels too high, which narrows the gap of a compound of divalent Yb or closes it."], "caution": "The crystal's structure or ground state is in some doubt; see the notes after the results.", "values": {"mean_charges_e": {"Ca": 1.35, "Yb": 1.33, "Zn": -0.67}, "mean_basin_volumes_Å3": {"Ca": 14.3, "Yb": 18.0, "Zn": 22.1}}, "structure": {"cell": {"a": 4.497, "b": 7.227, "c": 7.421}, "sites": [["Ca", "2a", 0, 0, 0], ["Yb", "2b", 0, 0.5, 0.0959], ["Zn", "4d", 0, 0.1886, 0.3856], ["Zn", "4d", 0, 0.3066, 0.7144]], "relaxed_in": "r²SCAN", "starting_structure": "a calculated one from the Open Quantum Materials Database"}, "ground_state": {"method": "r²SCAN", "program": "our DFT code", "energy_above_hull_meV_per_atom": 4, "magnetic_order": "none"}, "notes_on_the_results": {"notes": ["The remaining notes are on the crystal's structure and ground state.", "Spin–orbit coupling takes the ground state's density of states at the Fermi level from 0.63 to 0.88 per eV per atom. So large a change may come from a sharp peak, and is then unreliable."]}, "run_times": {"this_property": ["Our DFT code, r²SCAN single point with Bader charges (6 atoms, 768 k-points): 57 s on 4 vCPUs (Intel Xeon)."]}}